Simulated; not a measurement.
{"step": "cyclo[CCHCHCHCH]* → CHCHCHCHC*", "face": "ZrSi₂(021)", "about": "Part of a network of reactions for the thermal atomic layer deposition of ZrSi2 on itself. The slab was cut from the crystal at rev-vdW-DF2's lattice (a = 3.698, b = 14.789, c = 3.674 Å), and is 8.9 Å thick, with its lowest 56% of atoms held and Si outermost. In rev-vdW-DF2 it had the lowest surface energy, by only 2.8%, of 36 endings of 9 low-index faces that aren't polar, each in its smallest cell, at chemical potentials midway between those of the film's equilibria with its two neighbouring solids. In rev-vdW-DF2's tests of this slab with Cl, CO and an adatom, a finer k-mesh than the energies' moved an energy of adsorption by up to 0.02 eV (1.3%), a wider cell (where the site was the same) by 0.03 eV (2.3%), and more held layers by 0.10 eV (7.1%), where the percentages are of those energies' mean size. By rev-vdW-DF2's static energies this ending would take up more Si even at the film's Si-poor limit, so a lone fragment here binds to a face that would probably be partly covered.", "method": "Plane-wave PAW DFT in our DFT code. rev-vdW-DF2 made the structures and vibrations, from starts that learned potentials proposed, and r²SCAN+rVV10, optB88-vdW and RPBE are single points on those structures. optB88-vdW is close kin to rev-vdW-DF2, so their agreement shows little, and RPBE has no dispersion, so it binds large fragments too weakly. A star marks what is adsorbed. Each fragment is alone in its cell on a clean face, where a film that grows is crowded and rough. Energies are electronic, with no zero-point energy unless they say so. The slab is Zr18Si36, with its lowest 30 atoms held, in a cell of 0.92 nm² by 25 Å, with a dipole correction. Its k-mesh is 2×2 shifted for structures and 3×3 for energies, which are extrapolated from a Gaussian smearing of 0.2 eV. Each energy had a search for lower electronic states. rev-vdW-DF2's also tested for a magnet, and the other methods have spin only where it found one. Wavenumbers are with the slab held still, so by the reduced mass the stretch of a bond to one of its atoms is too low, by up to about half where that atom is much the lighter. Reactants and products are each at their lowest found, and apart, from runs that aren't among those timed here. Atoms count as bonded within 1.22 times the sum of their covalent radii plus 0.1 Å, and hollows of different stacking aren't told apart.", "search": "The learned potential PET-MAD began 18 scans and 40 guesses with the bonds half made, and refined the lowest, which it also tried at 24 other places. Another learned potential climbed from 32 copies of the lowest tops. DFT tried 2 of the lowest paths, and a lower one may exist. Moves between sites and conformers are taken to be faster than the step. One calculator jumped between all these structures, which is the likely cause of any warning on its trajectory's energy.", "known_errors": ["Against 15 barriers of small molecules on Ru, Rh, Ir and NiAl, derived from measurements (three are those of functionals that match molecular beams, one of them RPBE), the mean absolute error was 0.41 eV (46% of the mean size) in rev-vdW-DF2, 0.50 (55%) in r²SCAN+rVV10, 0.35 (39%) in optB88-vdW and 0.16 (18%) in RPBE. On average rev-vdW-DF2 put the 7 from the gas 0.56 eV (77%) too low, the 5 splittings on the surface 0.29 eV (31%) too low and the 3 recombinations 0.28 eV (22%) too high. In rev-vdW-DF2, 29 differences between them of over 0.2 eV (0.87 on average) were 58% off, and 86% had the right sign. So rev-vdW-DF2 missed our pass mark (0.2 eV and 25%, with differences under 50% off and 85% right in sign). RPBE met it. Trends between faces are barely tested. No measured case had a halogen, a precursor or a large ligand, or was on Mo or a silicide.", "A random 162 steps were searched again on PET-MAD alone, about three times as hard and from another seed. In rev-vdW-DF2 its top was over 0.1 eV lower (about 14% of a typical barrier) in 24, and that much higher in 11. Only 10 of the lower ones were converged saddles that lead to the products, and those were at most 0.5 eV lower.", "As a test of the program alone, VASP made r²SCAN+rVV10 single points on the same structures for 1099 steps of smaller fragments without spin. Its barriers differed from our DFT code's by a mean 0.004 eV (0.6% of their mean size), and by at most 0.03."], "outcome": "The top is a saddle that was converged on DFT's forces, with a negative curvature along its mode. DFT relaxations from its two sides gave the structures before and after it. Those could stop at 0.05 eV/Å, so either may be a shelf and no true minimum.", "top_above_the_reactants_eV": {"rev-vdW-DF2": 0.97, "r²SCAN+rVV10": 1.01, "optB88-vdW": 0.98, "RPBE": 1.07, "range": "0.10 eV, 10% of their mean size (0.04 eV without RPBE)"}, "reaction_energy_eV": {"rev-vdW-DF2": 0.36, "r²SCAN+rVV10": 0.25, "optB88-vdW": 0.32, "RPBE": 0.28, "range": "0.11 eV, 36% of their mean size (0.11 eV without RPBE)", "signs": "agree"}, "rates": {"about": "By transition-state theory, at kT/h over the highest in free energy of the top and the two sides, with no tunnelling, diffusion or count of equivalent paths. Where two fragments meet, a constant is per site, and is to be multiplied by both coverages. The adsorbate's atoms vibrate harmonically on a rigid slab, with imaginary modes and those under 50 cm⁻¹ raised to that, which understates the entropy of what is loosely bound.", "°C": [200, 300, 400], "forward": {"rev-vdW-DF2_zero_point_change_to_the_top_eV": -0.14, "rev-vdW-DF2_prefactor_over_the_top_at_300_°C_per_s": "2.1e+13", "log10_rate_constant_per_s": {"rev-vdW-DF2": [4.4, 6.0, 7.2], "r²SCAN+rVV10": [4.0, 5.7, 6.9], "optB88-vdW": [4.3, 6.0, 7.1], "RPBE": [3.3, 5.2, 6.5], "range": [1.1, 0.8, 0.7], "range_without_RPBE": [0.4, 0.3, 0.3]}}, "backward": {"rev-vdW-DF2_zero_point_change_to_the_top_eV": -0.05, "rev-vdW-DF2_prefactor_over_the_top_at_300_°C_per_s": "4.3e+12", "log10_rate_constant_per_s": {"rev-vdW-DF2": [6.7, 7.8, 8.5], "r²SCAN+rVV10": [5.1, 6.4, 7.4], "optB88-vdW": [6.1, 7.3, 8.1], "RPBE": [4.7, 6.1, 7.1], "range": [2.0, 1.7, 1.4], "range_without_RPBE": [1.6, 1.4, 1.1]}}}, "in_rev-vdW-DF2": {"apart": {"cyclo[CCHCHCHCH]*": "C to 1 Si and 1 Zr; C to 1 Zr (×4)", "CHCHCHCHC*": "C to 2 Si and 2 Zr; C to 1 Si and 1 Zr; H to 1 Zr"}, "along_the_path": {"before": {"eV_against_the_top_on_the_structures_mesh": -0.53, "parting_C1–C8_Å": 1.45, "bonded": "C to 1 Si and 2 Zr; C to 1 Zr (×2)"}, "top": {"eV_against_the_top_on_the_structures_mesh": 0.0, "parting_C1–C8_Å": 2.09, "bonded": "C to 1 Si and 2 Zr; C to 1 Zr; C to 1 Si and 1 Zr"}, "after": {"eV_against_the_top_on_the_structures_mesh": -0.52, "parting_C1–C8_Å": 2.88, "bonded": "C to 1 Si and 2 Zr; C to 1 Zr; C to 1 Si and 1 Zr"}}, "at_the_top": {"bonds_to_the_slab_Å": {"C1–Si(s)": [1.89], "C1–Zr(s)": [2.38, 2.56], "C2–Zr(s)": [2.7], "C8–Si(s)": [1.95], "C8–Zr(s)": [2.44]}, "own_bonds_Å": {"C1–C2": 1.4, "C2–H3": 1.1, "C2–C4": 1.44, "C4–H5": 1.09, "C4–C6": 1.36, "C6–H7": 1.09, "C6–C8": 1.47, "C8–H9": 1.11}, "bader_charge_e": -1.77, "bader_charges_e": {"C1": -1.06, "C2": -0.1, "H3": 0.05, "C4": -0.01, "H5": 0.05, "C6": -0.02, "H7": 0.05, "C8": -0.78, "H9": 0.06}, "work_function_eV": {"clean": 4.95, "with_it": 4.26}, "d_band_centre_of_the_bonded_atoms_when_clean_eV": 1.31, "largest_move_of_a_slab_atom_Å": 0.17, "wavenumbers_cm-1": "308i 110 142 202 268 274 343 482 539 638 680 740 793 819 893 1011 1031 1085 1139 1184 1341 1374 1521 2886 2996 3072 3115", "structure_Å": "C1 0.00 0.00 0.60; C2 -0.04 -1.14 1.42; H3 -1.00 -1.58 1.71; C4 1.14 -1.52 2.13; H5 1.16 -2.38 2.81; C6 2.18 -0.67 1.94; H7 3.13 -0.76 2.47; C8 2.04 0.35 0.90; H9 2.19 1.40 1.25; Zr(s) 1.03 1.31 -1.11; Zr(s) -0.96 -1.68 -1.07; Si(s) -1.55 0.96 0.09; Si(s) 3.29 -0.16 -0.52"}}, "run_times": ["a search for a fragment's poses with the learned potential PET-MAD (63 atoms): 499 s on 16 vCPUs (AMD EPYC).", "a search for a step's saddles with the learned potential PET-MAD (63 atoms): 643 s on 16 vCPUs (Intel Xeon).", "rev-vdW-DF2 search for a saddle and its ends in our DFT code, with the learned potential PET-MAD choosing the steps (63 atoms): 513 s on 16 vCPUs (Intel Xeon).", "rev-vdW-DF2 relaxation of a slab in our DFT code (54 atoms): 18 s on 16 vCPUs (AMD EPYC).", "rev-vdW-DF2 single point on a slab in our DFT code, with a search for lower electronic states, 3 runs (54 to 63 atoms): 11 to 135 s each on 16 vCPUs (AMD EPYC).", "r²SCAN+rVV10 single point on a slab in our DFT code, with a search for lower electronic states, 2 runs (54 to 63 atoms): 105 to 190 s each on 16 vCPUs (Intel Xeon).", "optB88-vdW single point on a slab in our DFT code, with a search for lower electronic states, 2 runs (54 to 63 atoms): 50 to 107 s each on 16 vCPUs (Intel Xeon).", "RPBE single point on a slab in our DFT code, with a search for lower electronic states, 2 runs (54 to 63 atoms): 16 to 27 s each on 16 vCPUs (AMD EPYC).", "searches for saddles and their ends with a learned potential, and not DFT (63 atoms): 6 s on one shared H100.", "rev-vdW-DF2 force constants of an adsorbate by finite differences in our DFT code, 2 runs (63 atoms): 270 to 432 s each on 16 vCPUs (AMD EPYC, Intel Xeon)."]}